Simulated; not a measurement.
{"formula": "SrTiO3", "space_group": "P6_3/mmc", "property": "band gap", "method": {"name": "HSE06, without phonons or spin–orbit coupling, but for the values that name the coupling", "program": "dft", "known_error": "In our tests on 25 oxides of early transition metals to which it gave 2 to 4 eV, HSE06 missed the measured gap, mostly an edge of absorption, by 0.4 eV on average, and was usually too wide."}, "caution": "The crystal's structure or ground state is in some doubt; see the notes after the results.", "structure": {"cell": {"a": 5.576, "c": 13.743}, "sites": [["Sr", "2b", 0, 0, 0.25], ["Sr", "4f", "1/3", "2/3", 0.1037], ["Ti", "2a", 0, 0, 0], ["Ti", "4f", "1/3", "2/3", 0.6532], ["O", "6h", 0.5112, 0.0224, 0.25], ["O", "12k", 0.1644, 0.3288, 0.582]], "relaxed_in": "r²SCAN", "starting_structure": "a calculated one from the Materials Project"}, "values": {"band_gap_eV": 3.33, "gap_type": "direct", "valence_top_at": "Γ", "conduction_bottom_at": "Γ", "least_direct_gap_eV": 3.33, "band_gap_with_spin_orbit_eV": 3.33}, "measured": ["Measured on SrTiO3 (cubic perovskite, Pm-3m): band gap 3.3 eV (indirect, approximate).", "Measured on SrTiO3 (perovskite): band gap 3.2 eV (indirect, approximate).", "Measured on SrTiO3 (perovskite, Pm-3m): band gap 3.3 eV.", "Measured on SrTiO3 (cubic perovskite, Pm-3m): smallest direct gap 3.75 eV (Γ-Γ).", "Measured on SrTiO3 (Pm-3m): smallest direct gap 3.74 eV (photoelectrolysis quantum efficiency).", "Measured on SrTiO3 (cubic perovskite): smallest direct gap 3.75 eV (298 K, Gamma-Gamma)."], "ground_state": {"method": "r²SCAN", "program": "dft", "energy_above_hull_meV_per_atom": 47, "band_gap_eV": 2.24, "magnetic_order": "none"}, "notes_on_the_results": {"notes": ["Spin–orbit coupling doesn't change the gap in r²SCAN on this structure, and so is taken not to change HSE06's.", "The remaining notes are on the crystal's structure and ground state.", "The crystal lies 47 meV per atom above another structure of this formula, one from the Materials Project in space group I4/mcm."]}, "run_times": {"this_property": ["HSE06 single point (30 atoms, 32 k-points): 31 s on 16 vCPUs (AMD EPYC).", "r²SCAN+SOC single point with band energies (30 atoms, 32 k-points, with a search for the band edges over many further k-points): 19 s on 16 vCPUs (AMD EPYC).", "Together these used 13 vCPU-minutes.", "Of these, the runs added for a study of the band edges with spin–orbit coupling (methods run: r²SCAN+SOC) used 5.1 vCPU-minutes.", "A calculation may also rest on runs that weren't added for it."]}}